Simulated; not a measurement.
{"series": "CH3OH* + O* → CH3O* + OH*, on the clean faces of conductors", "what_changes": "the face", "about": "These values are gathered from the members' own records, and the series may have further members that aren't given here. A pair of members is compared in the methods that have both. The methods disagree on it if two put it in opposite orders, each by more than any stated margin, and it's otherwise too close to tell if one is within that margin. Signs are counted likewise. A percentage is null where the mean size is within the margin. Agreement between methods doesn't show that they're right.", "quantities": [{"quantity": "the reaction's energy, in eV", "methods_and_checks": ["Plane-wave PAW DFT. rev-vdW-DF2 made the structures and vibrations, from starts that learned potentials proposed, and r²SCAN+rVV10, optB88-vdW and RPBE are single points on those structures. optB88-vdW is close kin to rev-vdW-DF2, so their agreement shows little, and RPBE has no dispersion, so it binds large fragments too weakly. A star marks what is adsorbed. Each fragment is alone in its cell on a clean face, where a film that grows is crowded and rough. Energies are electronic, with no zero-point energy unless they say so. Against 9 binding energies of H, O and small molecules on Ru, Rh and Ir, derived from measurements, the mean absolute error was 0.33 eV (29% of the mean size) in rev-vdW-DF2, 0.49 (43%) in r²SCAN+rVV10, 0.33 (29%) in optB88-vdW and 0.29 (25%) in RPBE. In rev-vdW-DF2, all of them were too strong. RPBE's error is mostly that of NH₃ and two alkanes, which it binds too weakly or not at all. In rev-vdW-DF2, 7 differences between them of over 0.2 eV (0.61 on average) were 25% off, and 100% had the right sign. So rev-vdW-DF2 missed our pass mark (0.2 eV and 25%, with differences under 50% off and 85% right in sign). Trends between faces are barely tested. No measured case had a halogen, a precursor or a large ligand, or was on Mo or a compound."], "members": [{"member": "Mo(110)", "rev-vdW-DF2": -0.46, "r²SCAN+rVV10": -0.53, "optB88-vdW": -0.47, "RPBE": -0.18}, {"member": "Mo(111)", "rev-vdW-DF2": -0.49, "r²SCAN+rVV10": -0.61, "optB88-vdW": -0.56, "RPBE": -0.53}, {"member": "Mo(321)", "rev-vdW-DF2": -0.95, "r²SCAN+rVV10": -1.02, "optB88-vdW": -1.0, "RPBE": -1.03}, {"member": "Ru(0001)", "rev-vdW-DF2": 0.04, "r²SCAN+rVV10": 0.04, "optB88-vdW": 0.05, "RPBE": 0.21}, {"member": "Ru(10-11)", "rev-vdW-DF2": -0.36, "r²SCAN+rVV10": -0.47, "optB88-vdW": -0.34, "RPBE": -0.09}, {"member": "Ru(10-15)", "rev-vdW-DF2": -0.43, "r²SCAN+rVV10": -0.45, "optB88-vdW": -0.46, "RPBE": -0.42}, {"member": "W(110)", "rev-vdW-DF2": -0.19, "r²SCAN+rVV10": -0.26, "optB88-vdW": -0.19, "RPBE": 0.08}], "agreement": {"margin": 0.05, "all methods but RPBE": {"on_each_member's_sign": {"agree": 6, "disagree": 0, "too_close_to_tell": 1}, "on_each_pair's_order": {"agree": 18, "disagree": 0, "too_close_to_tell": 3}}, "all methods": {"on_each_member's_sign": {"agree": 5, "disagree": 1, "too_close_to_tell": 1}, "on_each_pair's_order": {"agree": 18, "disagree": 1, "too_close_to_tell": 2}}, "r²SCAN+rVV10 against rev-vdW-DF2": {"on_each_member's_sign": {"agree": 6, "disagree": 0, "too_close_to_tell": 1}, "on_each_pair's_order": {"agree": 18, "disagree": 0, "too_close_to_tell": 3}, "mean_difference": -0.0657, "mean_absolute_difference_as_percent_of_the_mean_size": 15.8, "mean_absolute_difference_in_changes_between_members_as_percent_of_their_mean_size": 14.7}, "optB88-vdW against rev-vdW-DF2": {"on_each_member's_sign": {"agree": 6, "disagree": 0, "too_close_to_tell": 1}, "on_each_pair's_order": {"agree": 19, "disagree": 0, "too_close_to_tell": 2}, "mean_difference": -0.0186, "mean_absolute_difference_as_percent_of_the_mean_size": 6.5, "mean_absolute_difference_in_changes_between_members_as_percent_of_their_mean_size": 11.4}, "RPBE against rev-vdW-DF2": {"on_each_member's_sign": {"agree": 5, "disagree": 1, "too_close_to_tell": 1}, "on_each_pair's_order": {"agree": 19, "disagree": 0, "too_close_to_tell": 2}, "mean_difference": 0.126, "mean_absolute_difference_as_percent_of_the_mean_size": 38.4, "mean_absolute_difference_in_changes_between_members_as_percent_of_their_mean_size": 53.4}}}, {"quantity": "the barrier, as the rise from the reactants to the highest of them, the top and the products, in eV", "methods_and_checks": ["Plane-wave PAW DFT. rev-vdW-DF2 made the structures and vibrations, from starts that learned potentials proposed, and r²SCAN+rVV10, optB88-vdW and RPBE are single points on those structures. optB88-vdW is close kin to rev-vdW-DF2, so their agreement shows little, and RPBE has no dispersion, so it binds large fragments too weakly. A star marks what is adsorbed. Each fragment is alone in its cell on a clean face, where a film that grows is crowded and rough. Energies are electronic, with no zero-point energy unless they say so. Against 15 barriers of small molecules on Ru, Rh, Ir and NiAl, derived from measurements (three are those of functionals that match molecular beams, one of them RPBE), the mean absolute error was 0.41 eV (46% of the mean size) in rev-vdW-DF2, 0.50 (55%) in r²SCAN+rVV10, 0.35 (39%) in optB88-vdW and 0.16 (18%) in RPBE. On average rev-vdW-DF2 put the 7 from the gas 0.56 eV (77%) too low, the 5 splittings on the surface 0.29 eV (31%) too low and the 3 recombinations 0.28 eV (22%) too high. In rev-vdW-DF2, 29 differences between them of over 0.2 eV (0.87 on average) were 58% off, and 86% had the right sign. So rev-vdW-DF2 missed our pass mark (0.2 eV and 25%, with differences under 50% off and 85% right in sign). RPBE met it. Trends between faces are barely tested. No measured case had a halogen, a precursor or a large ligand, or was on Mo or a silicide."], "members": [{"member": "Mo(110)", "note": "The minimum just before the top, with the reactants side by side, lies 0.13 eV below them apart, so the barrier from there is that much higher.", "rev-vdW-DF2": 0.17, "r²SCAN+rVV10": 0.15, "optB88-vdW": 0.19, "RPBE": 0.4}, {"member": "Mo(111)", "note": "The minimum just before the top, with the reactants side by side, lies 0.28 eV below them apart, so the barrier from there is that much higher.", "rev-vdW-DF2": 0.0, "r²SCAN+rVV10": 0.0, "optB88-vdW": 0.0, "RPBE": 0.0}, {"member": "Mo(321)", "note": "In DFT a rough band between a minimum of the reactants and one of the products showed no saddle above both, so the top is the highest minimum on it. The minimum just before the top, with the reactants side by side, lies 0.16 eV below them apart, so the barrier from there is that much higher.", "rev-vdW-DF2": 0.0, "r²SCAN+rVV10": 0.0, "optB88-vdW": 0.0, "RPBE": 0.1}, {"member": "Ru(0001)", "rev-vdW-DF2": 0.47, "r²SCAN+rVV10": 0.56, "optB88-vdW": 0.48, "RPBE": 0.53}, {"member": "Ru(10-11)", "rev-vdW-DF2": 0.27, "r²SCAN+rVV10": 0.25, "optB88-vdW": 0.27, "RPBE": 0.51}, {"member": "Ru(10-15)", "rev-vdW-DF2": 0.45, "r²SCAN+rVV10": 0.48, "optB88-vdW": 0.45, "RPBE": 0.65}, {"member": "W(110)", "note": "The minimum just before the top, with the reactants side by side, lies 0.13 eV below them apart, so the barrier from there is that much higher.", "rev-vdW-DF2": 0.31, "r²SCAN+rVV10": 0.29, "optB88-vdW": 0.33, "RPBE": 0.52}], "agreement": {"margin": 0.05, "all methods but RPBE": {"on_each_member's_sign": {"agree": 5, "disagree": 0, "too_close_to_tell": 2}, "on_each_pair's_order": {"agree": 18, "disagree": 0, "too_close_to_tell": 3}}, "all methods": {"on_each_member's_sign": {"agree": 5, "disagree": 0, "too_close_to_tell": 2}, "on_each_pair's_order": {"agree": 16, "disagree": 1, "too_close_to_tell": 4}}, "r²SCAN+rVV10 against rev-vdW-DF2": {"on_each_member's_sign": {"agree": 5, "disagree": 0, "too_close_to_tell": 2}, "on_each_pair's_order": {"agree": 18, "disagree": 0, "too_close_to_tell": 3}, "mean_difference": 0.00857, "mean_absolute_difference_as_percent_of_the_mean_size": 10.8, "mean_absolute_difference_in_changes_between_members_as_percent_of_their_mean_size": 18.4}, "optB88-vdW against rev-vdW-DF2": {"on_each_member's_sign": {"agree": 5, "disagree": 0, "too_close_to_tell": 2}, "on_each_pair's_order": {"agree": 18, "disagree": 0, "too_close_to_tell": 3}, "mean_difference": 0.00714, "mean_absolute_difference_as_percent_of_the_mean_size": 3.0, "mean_absolute_difference_in_changes_between_members_as_percent_of_their_mean_size": 4.5}, "RPBE against rev-vdW-DF2": {"on_each_member's_sign": {"agree": 5, "disagree": 0, "too_close_to_tell": 2}, "on_each_pair's_order": {"agree": 16, "disagree": 0, "too_close_to_tell": 5}, "mean_difference": 0.149, "mean_absolute_difference_as_percent_of_the_mean_size": 62.3, "mean_absolute_difference_in_changes_between_members_as_percent_of_their_mean_size": 47.8}}}]}